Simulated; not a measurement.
{"formula": "Ti8Mo2Rh", "space_group": "C2/m", "property": "magnetic ground state among collinear orders", "method": {"name": "r²SCAN", "program": "dft", "known_error": "On metals with no moment on V to Ni or in an f shell in our tests, it told rightly whether a magnet has a net moment or is an antiferromagnet in 4 of 7, gave moments to 7 of 18 that have no magnetic order, and made weak magnets' moments several times too large. Its competing phases and elements may have used any of our builds. Put on one zero, their energies agreed within 0.13 meV per atom in nine of ten, but about one magnetic run in fifty ended in another state."}, "structure": {"cell": {"a": 14.913, "b": 4.569, "c": 5.222, "beta": 91.89}, "sites": [["Ti", "4i", 0.0862, 0, 0.4312], ["Ti", "4i", 0.1793, 0, 0.9288], ["Ti", "4i", 0.3576, 0, 0.7689], ["Ti", "4i", 0.4533, 0, 0.2663], ["Mo", "4i", 0.2703, 0, 0.3511], ["Rh", "2a", 0, 0, 0]], "relaxed_in": "r²SCAN", "starting_structure": "a calculated one from the Alexandria database"}, "values": {"magnetic_order": "none", "kind_of_order_is_decided_in_this_method": true, "net_moment_μB_per_formula_unit": 0.0}, "ground_state": {"method": "r²SCAN", "program": "dft", "energy_above_hull_meV_per_atom": 31}, "notes_on_the_results": {"notes": ["No lower state came from starting with parallel or opposed spins."]}}